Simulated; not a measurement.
{"formula": "Bi2S3", "space_group": "C2/m", "property": "effective masses", "method": {"name": "r²SCAN+rVV10 without spin–orbit coupling or phonons, as the bare bands' conductivity masses, averaged over each edge's carriers at 300 K", "program": "The DFT code and BoltzTraP2 26.3.1", "known_error": "Without spin–orbit coupling, masses in compounds of Tl, Pb, Bi, Po or At can be far off, and in our tests on two lead chalcogenides were about four times the measured ones or more."}, "notes": ["The layers lie in the bc plane.", "A carrier's mass is the harmonic mean over directions.", "The distance to the next band is the least at one k-point, among the states within 0.1 eV of the edge.", "Spin–orbit coupling on its heavy atoms can change the masses markedly.", "Coordinates of k are in the reciprocal axes of the conventional cell.", "The remaining notes are on the crystal's structure and ground state.", "Without spin–orbit coupling, the gap in r²SCAN+rVV10 of a compound of Pb, Bi or Po can be far wider than the real one, as it is in PbTe and Bi₂Te₃.", "With spin–orbit coupling a gap in r²SCAN+rVV10 is usually too narrow, so it needn't be nearer the real one than the gap without."], "caution": "The crystal's structure or ground state is in some doubt; see the notes after the results.", "values": {"electron_mass_mₑ": 0.38, "electron_masses_by_direction_mₑ": {"along b": 0.25, "at 24° from c": 0.29, "at 5° from [101]": 2.2}, "electron_mass_within_layers_mₑ": 0.29, "electron_density_of_states_mass_mₑ": 0.91, "effective_density_of_conduction_states_at_300_K_per_cm3": 2.2e+19, "conduction_bottom_at": "near k = (0.53, 0, −0.42)", "distance_to_the_next_conduction_band_eV": 0.32, "hole_mass_mₑ": 1.5, "hole_masses_by_direction_mₑ": {"at 4° from a": 1.2, "along b": 1.6, "at 4° from the normal to the ab plane": 1.6}, "hole_mass_within_layers_mₑ": 1.6, "hole_density_of_states_mass_mₑ": 3.3, "effective_density_of_valence_states_at_300_K_per_cm3": 1.5e+20, "valence_top_at": "near k = (0, 0.31, 0)", "distance_to_the_next_valence_band_eV": 0.06}, "measured": ["Measured on Bi2S3 (Pnma): electron mass 0.76 m_e (polycrystal, 3.4e+19 carriers per cm³, 295 K)."], "structure": {"cell": {"a": 14.518, "b": 3.976, "c": 9.397, "beta": 95.62}, "sites": [["Bi", "4i", 0.1207, 0, 0.4892], ["Bi", "4i", 0.3171, 0, 0.8707], ["S", "4i", 0.135, 0, 0.9416], ["S", "4i", 0.2623, 0, 0.3412], ["S", "4i", 0.4606, 0, 0.6766]], "relaxed_in": "r²SCAN+rVV10", "starting_structure": "a guess, made by putting other elements into a known structure and scaling its cell"}, "ground_state": {"method": "r²SCAN+rVV10", "program": "dft", "energy_above_hull_meV_per_atom": 60, "magnetic_order": "none"}, "notes_on_the_results": {"notes": ["The remaining notes are on the crystal's structure and ground state.", "The crystal's relaxation moved far from the starting structure.", "The crystal lies 60 meV per atom above another structure of this formula, a measured one (COD 9003474) in space group Pnma."]}, "run_times": {"this_property": ["r²SCAN+rVV10 single point with band energies, 5 runs (10 atoms, 40 k-points): from 7 s (bands at 64 k-points) to 15 s (bands at 320 k-points) on 16 vCPUs (AMD EPYC), summing to 53 s.", "r²SCAN+rVV10 single point with band energies, 2 runs (10 atoms, 40 k-points): 9 s (bands at 1 k-point) and 13 s (bands at 38 k-points) on 4 vCPUs (AMD EPYC).", "BoltzTraP2, band interpolation and Boltzmann transport (10 atoms, 4 bands, 595 irreducible k-points): 25 s on 4 vCPUs (Intel Xeon).", "Together these used 17 vCPU-minutes."]}}